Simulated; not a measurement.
{"material": "amorphous Ge₃₄Ga₂₄Se₄₂", "nominal_atomic_percent": {"Ga": 24.0, "Ge": 34.0, "Se": 42.0}, "how_its_cells_were_made": "A learned potential (a NEP) cooled 6 melts of about 100 atoms (starting temperature 1200 K) at 0.7 K/ps, under 0.3 GPa, and another, PET-MAD, annealed them. VASP, in r²SCAN+rVV10 without spin, then relaxed each glass's atoms and volume at 0 K. The melts were cooled under a load, which was chosen to bring six trial glasses near their measured densities. So fast a quench leaves more disorder than a real glass has, and the composition may really crystallise or unmix.", "cell": "Number 4 of 6. One cell's values scatter about the glass's.", "atoms_in_the_cell": {"Ga": 24, "Ge": 34, "Se": 42}, "structure": {"method": "A learned potential's quench, last relaxed in r²SCAN+rVV10 by our DFT code.", "cubic_cell_side_angstrom": 13.597, "positions_angstrom": {"Ga": [[13.2, 8.42, 2.4], [1.94, 13.52, 0.41], [10.82, 0.67, 11.43], [5.39, 9.12, 8.89], [6.04, 6.65, 12.25], [12.07, 10.51, 9.48], [3.07, 3.97, 3.92], [6.09, 1.19, 4.43], [2.78, 7.65, 4.35], [4.31, 12.69, 2.01], [3.77, 12.26, 11.01], [3.01, 4.21, 9.38], [9.47, 7.38, 3.09], [6.0, 6.34, 2.45], [2.64, 6.06, 0.79], [1.56, 1.1, 10.35], [5.15, 1.9, 10.2], [9.2, 4.8, 12.47], [11.61, 11.13, 1.49], [12.38, 4.41, 1.77], [1.12, 11.59, 3.88], [9.15, 3.51, 2.79], [12.34, 7.67, 12.37], [0.7, 9.46, 7.08]], "Ge": [[8.33, 3.0, 6.47], [8.8, 12.62, 5.22], [11.81, 0.05, 6.11], [7.69, 12.0, 2.04], [7.89, 0.58, 0.83], [8.93, 8.24, 0.9], [10.72, 6.45, 8.7], [10.17, 4.55, 10.24], [7.12, 10.9, 4.29], [13.19, 4.04, 7.99], [1.29, 2.01, 3.42], [10.28, 1.17, 0.21], [9.97, 7.09, 12.63], [9.09, 8.63, 11.01], [12.73, 1.54, 10.13], [7.03, 1.5, 11.85], [11.6, 13.57, 1.84], [10.35, 2.88, 4.85], [9.54, 2.8, 8.63], [10.35, 3.57, 0.65], [5.84, 12.85, 12.21], [6.1, 4.24, 6.59], [3.64, 11.48, 7.7], [0.12, 5.66, 11.83], [13.01, 6.47, 7.81], [9.29, 10.63, 0.85], [10.44, 0.56, 3.99], [6.05, 6.79, 6.21], [12.58, 4.0, 10.4], [2.15, 6.2, 10.5], [1.13, 7.85, 8.97], [8.17, 8.1, 6.76], [9.07, 10.86, 12.02], [11.78, 1.97, 7.83]], "Se": [[2.03, 8.02, 2.08], [13.09, 9.51, 0.28], [0.87, 4.51, 0.26], [4.32, 4.65, 1.85], [12.66, 8.04, 6.07], [6.04, 10.93, 7.53], [3.06, 2.73, 11.41], [4.49, 2.71, 5.47], [9.44, 5.97, 6.74], [1.75, 3.07, 7.71], [3.95, 1.11, 0.82], [12.55, 10.39, 3.74], [6.46, 7.97, 0.7], [2.4, 9.93, 5.34], [4.93, 12.71, 4.28], [7.94, 5.55, 3.63], [3.41, 10.08, 9.94], [5.19, 7.88, 4.14], [10.23, 12.03, 7.03], [9.27, 9.08, 4.74], [5.73, 11.33, 0.6], [7.01, 2.26, 2.47], [1.48, 12.62, 11.84], [13.58, 11.61, 7.98], [8.79, 0.9, 9.99], [1.16, 0.12, 5.02], [11.84, 6.55, 3.03], [5.42, 4.12, 8.95], [3.57, 7.13, 12.32], [13.0, 3.44, 3.94], [6.99, 7.66, 10.19], [4.26, 7.36, 7.69], [3.56, 0.24, 9.02], [10.2, 8.95, 8.85], [13.54, 9.07, 10.72], [2.05, 5.63, 5.27], [7.36, 0.67, 6.42], [11.24, 11.78, 11.4], [0.18, 1.25, 1.35], [7.21, 11.49, 10.74], [6.79, 4.48, 12.67], [2.2, 11.45, 1.73]]}}, "density": {"method": "The volume that VASP's r²SCAN+rVV10 gave after the learned potential's quench.", "known_error": "It was about 4% under the measured density in 32 chalcogenide glasses and films.", "g_per_cm3": 4.93}, "thermal_conductivity": {"method": "Calculated by the harmonic theory of Allen and Feldman, in r²SCAN+rVV10 without spin, by our plane-wave PAW DFT code. That relaxed the cell's atoms again at its volume, to 0.003 eV/Å, and found its force constants by perturbation theory, at 420 eV and Γ. They were interpolated to 4×4×4 wavevectors, with the long-ranged forces of the Born charges. A mode's diffusivity sums its couplings to the others by the heat flux, and we gave that sum's delta function a Gaussian's standard deviation of 0.51 meV, which is four spacings of the lower half of the modes. The modes have Bose–Einstein statistics, and the structure is frozen at every temperature. Anharmonicity, the long free paths of sound waves, any electrons' heat and a film's interfaces are left out.", "known_error": "It usually reads low, and it failed its check on changes. For about 35 chalcogenide glasses and films at room temperature, it gave a median of about 0.75 of the measured value, and 0.6 to 1.15 for eight in ten. Most bulk selenides read about 0.7, as did Ge₂Sb₂Te₅, the best-measured film, while one laboratory's films and two Te-rich glasses mostly read high. It followed the changes among bulk Ge–Ga–Se glasses, but among like tellurides it did worse than assuming none. Other temperatures are unchecked, and many such glasses soften or crystallise below 600 K.", "at_300_k_w_per_m_k": 0.253, "along_x_y_and_z_at_300_k_w_per_m_k": [0.268, 0.257, 0.234], "by_temperature_w_per_m_k": {"100 K": 0.215, "150 K": 0.236, "200 K": 0.246, "250 K": 0.25, "300 K": 0.253, "400 K": 0.256, "500 K": 0.257, "600 K": 0.258}}, "dielectric_response": {"method": "Perturbation theory in r²SCAN+rVV10 by our DFT code, on one shifted k-point, with the ions' part from the harmonic modes at Γ. One soft mode can dominate that part in a cell.", "known_error": "These weren't checked against measurements, and defect levels in a quenched cell's gap can inflate them. In 99 chalcogenide cells the electronic constant was a median 6% above that of a method in VASP, and the static one 9%. In this cell, the program warned that the k-points may be too few for this response.", "electronic_dielectric_constant": 13.9, "static_dielectric_constant": 25.0, "mean_born_charges_e": {"Ga": 2.48, "Ge": 0.83, "Se": -2.09}}, "run_times": ["r²SCAN+rVV10 relaxation, perturbation theory with a field and Allen–Feldman sums in our DFT code (100 atoms): 3,193 s on 16 vCPUs (AMD EPYC)."]}